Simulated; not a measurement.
{"material": "amorphous Zn₁₈Ge₅Te₇₇ oxide", "nominal_atomic_percent": {"Ge": 1.77, "O": 64.54, "Te": 27.3, "Zn": 6.38}, "how_its_cells_were_made": "The learned potential PET-MAD-S 1.6 cooled 6 melts of about 100 atoms (starting temperature 2900 to 3000 K) at 63 to 67 K/ps, with its pressure corrected to DFT's, to 45% of their starting temperature, and then to 300 K in a few ps. VASP, in r²SCAN+rVV10 without spin, then relaxed each glass's atoms and volume at 0 K. Springs kept the hot anions from pairing. So fast a quench leaves more disorder than a real glass has, and the composition may really crystallise or unmix.", "cell": "Number 3 of 6. One cell's values scatter about the glass's.", "atoms_in_the_cell": {"Ge": 1, "O": 65, "Te": 28, "Zn": 7}, "structure": {"method": "A learned potential's quench, last relaxed in r²SCAN+rVV10 by our DFT code.", "cubic_cell_side_angstrom": 11.565, "positions_angstrom": {"Ge": [[3.96, 6.41, 0.87]], "O": [[1.34, 7.73, 10.01], [6.25, 3.14, 9.08], [0.4, 5.25, 0.34], [4.63, 10.25, 0.92], [6.61, 9.6, 5.45], [1.45, 4.8, 5.17], [1.37, 0.76, 5.93], [4.88, 0.16, 6.08], [10.36, 10.99, 0.92], [9.26, 8.91, 5.63], [10.63, 0.35, 10.02], [6.72, 9.37, 10.99], [8.96, 2.0, 2.69], [5.54, 10.15, 8.37], [8.43, 10.56, 2.95], [3.85, 7.94, 4.61], [4.85, 5.45, 1.95], [7.11, 0.68, 8.12], [8.68, 4.21, 0.94], [1.38, 9.5, 2.69], [10.54, 4.4, 8.8], [2.51, 7.23, 1.51], [4.53, 7.29, 6.91], [0.11, 6.03, 3.0], [1.98, 7.74, 7.27], [10.74, 7.3, 8.1], [3.4, 5.55, 10.97], [4.15, 4.73, 8.47], [11.17, 10.92, 4.56], [8.84, 8.91, 0.77], [6.13, 6.26, 9.49], [6.71, 3.4, 2.9], [9.16, 7.62, 3.16], [5.0, 7.64, 0.17], [4.48, 5.11, 4.92], [11.16, 2.78, 11.12], [4.68, 1.6, 1.28], [5.3, 0.17, 10.33], [11.22, 3.49, 2.02], [0.96, 0.76, 2.76], [6.42, 8.37, 2.34], [11.08, 7.12, 5.34], [3.18, 2.85, 6.78], [10.74, 2.36, 4.59], [8.72, 2.31, 9.76], [6.12, 2.62, 6.39], [9.7, 4.38, 6.22], [6.38, 5.43, 6.68], [10.52, 9.33, 10.03], [8.82, 11.43, 5.97], [2.49, 0.04, 11.07], [3.11, 11.04, 8.36], [11.42, 8.07, 0.94], [11.13, 10.28, 7.33], [9.44, 4.82, 3.57], [4.41, 2.25, 4.17], [7.44, 7.72, 7.2], [0.6, 3.16, 6.97], [8.56, 7.33, 9.74], [2.25, 4.3, 2.44], [1.56, 9.3, 5.4], [3.62, 3.0, 10.2], [1.57, 5.22, 8.63], [1.4, 1.65, 9.11], [5.45, 11.31, 3.33]], "Te": [[1.86, 5.79, 3.63], [4.06, 0.05, 2.1], [5.49, 6.68, 5.38], [10.65, 2.3, 9.39], [4.94, 9.87, 10.5], [7.69, 2.71, 1.48], [1.52, 8.79, 0.91], [6.95, 7.82, 0.68], [7.65, 2.48, 8.06], [1.8, 2.64, 5.5], [11.4, 4.98, 7.21], [2.59, 6.81, 8.96], [4.99, 0.38, 8.1], [5.87, 1.34, 4.93], [7.91, 9.74, 6.76], [7.56, 6.19, 8.31], [1.12, 3.59, 0.76], [9.15, 3.31, 4.71], [9.27, 7.09, 4.97], [1.51, 10.99, 4.06], [1.58, 11.37, 9.44], [3.32, 8.82, 6.2], [10.49, 7.38, 9.95], [9.44, 10.67, 10.87], [4.97, 4.44, 10.13], [10.31, 5.3, 1.79], [9.82, 9.49, 2.37], [10.71, 0.2, 6.29]], "Zn": [[6.76, 9.83, 3.52], [4.81, 4.07, 6.69], [3.91, 1.39, 11.07], [0.08, 8.52, 6.64], [10.81, 1.47, 2.73], [4.82, 3.97, 3.18], [2.49, 3.32, 8.59]]}}, "density": {"method": "The volume that VASP's r²SCAN+rVV10 gave after the learned potential's quench.", "known_error": "It was 4% from the measured density (root mean square) in 45 oxide glasses and dense films.", "g_per_cm3": 5.52}, "thermal_conductivity": {"method": "Calculated by the harmonic theory of Allen and Feldman, in r²SCAN+rVV10 without spin, by our plane-wave PAW DFT code. That relaxed the cell's atoms again at its volume, to 0.003 eV/Å, and found its force constants by perturbation theory, at 500 eV and Γ. They were interpolated to 4×4×4 wavevectors, with the long-ranged forces of the Born charges. A mode's diffusivity sums its couplings to the others by the heat flux, and we gave that sum's delta function a Gaussian's standard deviation of 0.88 meV, which is four spacings of the lower half of the modes. The modes have Bose–Einstein statistics, and the structure is frozen at every temperature. Anharmonicity, the long free paths of sound waves, any electrons' heat and a film's interfaces are left out.", "known_error": "It usually reads low, and it failed its check on films. For about 55 bulk oxide glasses at room temperature, it gave a median 0.8 of the measured value, and 0.65 to 1.1 for eight in ten. About a quarter of those were measured as diffusivities, which we multiplied by our own heat capacities. For 19 oxide and nitride films the median was 0.8 too, but that range was 0.5 to 1.6, and it predicted the changes between one laboratory's films no better than assuming none. In–Zn and In–Ga–Zn oxides read 0.45 to 0.75, and no oxide of Hf or Zr could be checked. Other temperatures are nearly unchecked, and the cold values can be much lower still, as Si₃N₄'s was at 100 K.", "at_300_k_w_per_m_k": 0.508, "along_x_y_and_z_at_300_k_w_per_m_k": [0.514, 0.498, 0.512], "by_temperature_w_per_m_k": {"100 K": 0.301, "150 K": 0.384, "200 K": 0.441, "250 K": 0.48, "300 K": 0.508, "400 K": 0.544, "500 K": 0.563, "600 K": 0.575}}, "dielectric_response": {"method": "Perturbation theory in r²SCAN+rVV10 by our DFT code, on a shifted 2×2×2 mesh, with the ions' part from the harmonic modes at Γ. One soft mode can dominate that part in a cell.", "known_error": "These weren't themselves checked against measurements. In 356 oxide cells both constants were a median 2% above those of a method in VASP, whose static constant erred by about 25% against measured oxides. That one was 1.6 to 1.8 times too high for five of nine films with much La or Zr, and only 0.4 to 0.6 of the four highest measured constants, those of Nb₂O₅, SrTa₂O₆, LaLuO₃ and a bismuth borate.", "electronic_dielectric_constant": 4.45, "static_dielectric_constant": 19.8, "mean_born_charges_e": {"Ge": 3.83, "O": -2.13, "Te": 4.23, "Zn": 2.32}}, "run_times": ["r²SCAN+rVV10 relaxation, perturbation theory with a field and Allen–Feldman sums in our DFT code (101 atoms): 749 s on 16 vCPUs (AMD EPYC)."]}